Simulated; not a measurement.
{"formula": "YScO3", "space_group": "Ibca", "property": "point defect", "of": {"defect": "interstitial Sc"}, "method": {"name": "DD-RSH-CAM supercell at one k-point, with the atoms relaxed from where r²SCAN left them after a search in PBEsol, and corrected for its size, with r²SCAN's changes of energy in a larger supercell of 160 atoms", "program": "VASP 6.6.1, with our DFT code for the band gap and the permittivities, and pydefect 0.10.1 for the correction", "known_error": "This sort of defect wasn't checked systematically, but donors' levels deeper than 0.1 eV were 0.4 eV from measured ones on average, and anion vacancies' 0.2 eV; those tests had no larger supercell and no relaxation in the hybrid."}, "notes": ["Charges from +3 to −3 were calculated, in a supercell of 80 atoms whose images lie 10.2 Å apart. There, at one mean-value k-point, away from Γ, VASP relaxed 34 defect structures with PBEsol, and then, with r²SCAN, the best at each charge that the defect held. A relaxation stops, often at its first step in the second functional, once it is predicted to gain under 4 meV more in the first or 8 meV in the second, and that gain is counted. One that runs out of steps may have up to 50 meV left. The size correction (after Kumagai and Oba) uses a static permittivity of 14.6 to 17.7 by axis.", "Where Sc has a partly filled d or f shell, its levels are less sure, since its starting structures and spins come from semilocal functionals, and a hybrid too can misplace such a shell.", "Each charge's spin was chosen at a k-point that splits degenerate levels, and in PBEsol unless another came close there, so a higher one may be the true one. Only its likeliest places were calculated, so a lower one may have been missed. Only the nearest neighbours are listed, so longer bonds may be left out.", "The remaining notes are on the crystal's structure and ground state.", "The gap in r²SCAN is typically 20 to 30% too narrow, by our tests."], "caution": "Some of these results are doubtful; see the notes after them.", "structure": {"cell": {"a": 10.187, "b": 10.213, "c": 10.293}, "sites": [["Y", "8d", 0.25, 0.0322, 0], ["Y", "8e", 0, 0.25, 0.0361], ["Sc", "8b", 0.25, 0.25, 0.25], ["Sc", "8c", 0.4626, 0, 0.25], ["O", "16f", 0.1098, 0.1505, 0.8744], ["O", "16f", 0.1163, 0.1082, 0.1616], ["O", "16f", 0.1577, 0.1224, 0.6182]], "relaxed_in": "r²SCAN", "starting_structure": "an ordered model of a disordered alloy, made by putting other elements into a structure from the Materials Project or the Crystallography Open Database and relaxing it with the learned potential PET-OMat"}, "values": {"host_band_gap_eV": 6.94, "stable_charges": [3, 2, 1, -1, -2, -3], "further_charges_may_be_stable": true, "transition_levels": [{"charges": "+3/+2", "above_valence_band_eV": 5.3, "below_conduction_band_eV": 1.65}, {"charges": "+2/+1", "above_valence_band_eV": 5.57, "below_conduction_band_eV": 1.37}, {"charges": "+1/-1", "above_valence_band_eV": 6.01, "below_conduction_band_eV": 0.93}, {"charges": "-1/-2", "above_valence_band_eV": 6.14, "below_conduction_band_eV": 0.81}, {"charges": "-2/-3", "above_valence_band_eV": 6.47, "below_conduction_band_eV": 0.47}], "capture_of_a_carrier": {"charge_before": 2, "captures": "hole", "zero_phonon_line_eV": 5.3, "relaxation_energy_eV": 0.98, "mean_phonon_energy_meV": 66, "huang_rhys_factor": 14.9, "classical_barrier_to_nonradiative_capture_eV": 4.74, "emission_peak_if_radiative_eV": 4.31, "emission_width_at_300_K_eV": 0.65}}, "ground_state": {"method": "r²SCAN", "program": "our DFT code", "energy_above_hull_meV_per_atom": 38, "magnetic_order": "none"}, "notes_on_the_results": {"notes": ["VASP then relaxed the perfect cell and seven of the defect's structures in DD-RSH-CAM, on the same lattice. The perfect cell's atoms moved by up to 0.02 Å, which gained 0.06 eV, and the defect's structures were given the same moves beforehand. The valence-band top is the perfect cell's highest level, moved by r²SCAN's step from its k-point to the true top. The gap of 6.94 eV is DD-RSH-CAM's by our DFT code on r²SCAN's structure, plus the 0.01 eV by which relaxing widened it at the cell's k-point. DD-RSH-CAM's share of exact exchange falls from 100% at short range to 25% at long range, which is the inverse of the crystal's electronic permittivity, and is half way between at 0.3 Å.", "With r²SCAN, VASP also relaxed the states that are stable or nearly so in a larger supercell, of 160 atoms whose images lie 14.4 Å apart, and corrected them likewise. That changed their energies by −0.01 eV at +3, −0.04 eV at +2, 0.00 eV at +1, +0.06 eV at 0, +0.10 eV at −1, +0.15 eV at −2 and +0.19 eV at −3. DD-RSH-CAM wasn't run in that cell, and its energies at those charges are given the same changes.", "As the Fermi level rises through the gap, the defect's charge goes from +3 to +2, then +1, then −1, then −2, then −3. (+3/+2) lies 5.30 eV above the valence-band top and 1.65 eV below the conduction-band bottom. (+2/+1) lies 5.57 eV above the valence-band top and 1.37 eV below the conduction-band bottom. (+1/−1) lies 6.01 eV above the valence-band top and 0.93 eV below the conduction-band bottom. It takes more than one electron at once, but there the charge 0 lies 0.04 eV higher, so near that a negative U isn't shown. (−1/−2) lies 6.14 eV above the valence-band top and 0.81 eV below the conduction-band bottom. (−2/−3) lies 6.47 eV above the valence-band top and 0.47 eV below the conduction-band bottom.", "Counting from the valence-band top, the study from r²SCAN's energies, in HSE06's gap of 5.6 eV, has (+3/+2) at 4.01 eV; (+2/+1) at 4.51 eV; (+1/0) at 4.58 eV; (0/−1) at 4.88 eV; (−1/−2) at 5.07 eV; (−2/−3) at 5.33 eV. That puts (+3/+2) 1.61 eV, (+2/+1) 1.11 eV, (+1/0) 1.04 eV, (0/−1) 0.74 eV, (−1/−2) 0.55 eV and (−2/−3) 0.29 eV below HSE06's conduction-band bottom.", "At a charge of +3, it has 6 O at 1.94 to 2.32 Å. At a charge of +2, with one unpaired electron and 52% of the atoms' spin on one Sc, it has 6 O at 1.97 to 2.37 Å. At a charge of +1, it has 6 O at 1.95 to 2.35 Å. At a charge of −1, with two unpaired electrons and 64% of the atoms' spin on three Sc and three Y, it has 5 O at 1.97 to 2.17 Å. At a charge of −2, with three unpaired electrons and 63% of the atoms' spin on three Sc and five Y, it has 6 O at 2.00 to 2.34 Å.", "The defect's own relaxation in DD-RSH-CAM gained 0.07 eV at +3, 0.08 eV at +2, 0.26 eV at +1, 0.13 eV at 0, 0.10 eV at −1, 0.13 eV at −2 and 0.17 eV at −3.", "At a charge of +2 the defect can capture a hole from the valence-band top, which frees 5.30 eV. The atoms then move, by 2.4 amu^½ Å in mass-weighted distance, and give 0.98 eV to phonons, so the emission peaks at 4.31 eV. Of that relaxation, 0.35 eV is the correction for the cell's size, mostly for the ions' polarisation beyond it. The motion and its forces are only those within the cell. By the forces that set off that motion, the phonons' mean energy is 66 meV, and so the Huang–Rhys factor is 15. That makes the band 0.60 eV wide at half its height in the cold, and 0.65 eV at 300 K. The two states' parabolas cross 4.7 eV up, which is the classical barrier to capture without light. Any error in DD-RSH-CAM's gap passes into these energies. Stiff modes rule the phonons' mean energy, so the Huang–Rhys factor is a lower bound. This hybrid's light wasn't checked against measurement.", "In r²SCAN another spin lay about as low at a charge of +1 and −2. The hybrid may not have been run with that spin, so such a charge may be more stable than it seems here.", "In the study in r²SCAN, the last electron at a charge of −2 and −3 is bound hardly more deeply, if at all, than one that traps itself in the perfect crystal, which gains 0.47 eV with its self-interaction avoided. So it may belong or pass to the host, and those charges may not be stable. In our tests on nine oxides of Zn, Cd or main-group metals, DD-RSH-CAM's gap was always wider than the measured one, by 0.7 eV on average. So this gap may be too wide, and levels may lie nearer one edge or both than is given.", "The remaining notes are on the crystal's structure and ground state.", "Another structure of this formula, one from the Materials Project in space group Pnma, lies 23 meV per atom below the crystal."]}, "run_times": {"this_property": ["Our DFT code, r²SCAN DFPT permittivity and Born charges with their ground state (40 atoms, 3×3×3 k-mesh, further k-points of its own for the field's response): 41 s on 16 vCPUs (AMD EPYC).", "Our DFT code, RPA@r²SCAN dielectric matrix at one q-point with its ground state (40 atoms, 1 k-point, 2,234 empty bands, 100 eV screening cutoff): 60 s on 16 vCPUs (AMD EPYC).", "Our DFT code, DD-RSH-CAM single point (40 atoms, 16 k-points): 99 s on 16 vCPUs (AMD EPYC).", "Our DFT code, DD-RSH-CAM's screened stand-in single point with band energies (40 atoms, 16 k-points, bands at 5 k-points): 3.8 min on 16 vCPUs (AMD EPYC).", "Our DFT code, r²SCAN single point (40 atoms, 3×3×3 k-mesh): 17 s on 4 vCPUs (AMD EPYC).", "Our DFT code, HSE06 single point with band energies (40 atoms, 16 k-points, bands at 5 k-points): 5.4 min on 16 vCPUs (Intel Xeon).", "Our DFT code, r²SCAN single point with band energies (40 atoms, 32 k-points, bands at 4 k-points): 28 s on 4 vCPUs (Intel Xeon 6975P-C).", "Our DFT code, r²SCAN DFPT Γ-point phonons, permittivity and Born charges with their ground state (40 atoms, 3×3×3 k-mesh, further k-points of its own for the field's response): 7 s on one H100 GPU.", "pydefect, finite-size charge corrections, 54 runs: 2 to 5 s each on 4 vCPUs (AMD EPYC), summing to 3.2 min.", "Its runs, timed or not, include those on the perfect crystal, and the semilocal search for the defect's structures."]}}